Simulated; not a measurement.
{"formula": "Na3MoO4Cl", "space_group": "P4/nmm", "property": "a calculation that gave no result", "of": "the paramagnet's gap, local moments and mass enhancement, from its d electrons' repulsion", "method": {"name": "DFT+DMFT, starting from the crystal as relaxed in r²SCAN", "program": "Quantum ESPRESSO 7.5", "settings": {"double_counting": "following", "bands": "pbesol", "kelvin": 600, "anion_u": true}, "in_general": "Dynamical mean-field theory solves open d shells' density–density repulsion by quantum Monte Carlo, without magnetic order, spin–orbit coupling or correlations between atoms. It starts from DFT, with a fixed U lowering anions' p levels. U is from linear response (±0.5 eV), and J 70% of the atom's. Gaps are mostly within 1 eV of measurement (Fe₂O₃'s is nearly doubled), γ within about threefold. Some Mott insulators stay metallic. This calculation starts from PBEsol's bands. In our tests its gaps on r²SCAN's and PBEsol's bands differed by up to about 0.8 eV, either way. On r²SCAN's its γ was lower in 9 of 10 metals, typically by 15%, and so further below measurement in 8. On r²SCAN's bands over a third of the high-spin oxides of Mn, Fe and Co didn't settle, and so got no values. On PBEsol's, the fluoride MnF₂'s gap is 2 to 4 eV too narrow. Quantum ESPRESSO gives the bands and U. TRIQS gives the orbitals and lattice sums, and w2dynamics the Monte Carlo, which TRIQS repeats. Our own scripts run the loop, fit the self-energy, and derive gaps, masses and γ."}, "notes": ["Its times may leave out other runs that it had begun."], "structure": {"origin_choice": 2, "cell": {"a": 7.456, "c": 5.304}, "sites": [["Na", "2c", 0.25, 0.25, 0.3566], ["Na", "4d", 0, 0, 0], ["Mo", "2b", 0.75, 0.25, 0.5], ["O", "8i", 0.25, 0.5602, 0.299], ["Cl", "2c", 0.25, 0.25, 0.8415]], "relaxed_in": "r²SCAN", "starting_structure": "a measured one from the Crystallography Open Database"}, "notes_on_the_results": {"notes": ["In PBEsol without spin, the d shell of Mo has under 0.25 states in the nearest 1.5 eV of the filled bands or of the empty ones. That is this method's cut-off, so it finds no open shell to correlate."]}, "run_times": {"this_calculation": ["Quantum ESPRESSO, PBEsol ground state with its orbital projections (18 atoms): 25 s on 16 vCPUs (AMD EPYC)."]}}